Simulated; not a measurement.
{"material": "amorphous SiO₂/largely crystalline HfO₂ with an oxide layer of Pb", "family": "dipole layers between amorphous silica and largely crystalline hafnia", "design": {"dopant": "Pb", "codopant": null, "share": 50}, "added_cations_1e14_per_cm2": {"Pb": 7.26}, "method": "Learned potentials made this structure. NEP89 quenched the two films, and PET-MAD relaxed them, and then, with every mass set to 25 u, melted the middle of the stack at 5000 K, held it at 3200 K for 4.5 ps, cooled it to 1400 K in 9 ps and then to 100 K, and relaxed it. r²SCAN at 500 eV (PAW, Γ point, dipole correction) then relaxed it for up to 12 steps, towards 0.12 eV/Å. Atoms tagged 0 stayed where the potentials put them, and those tagged 2 moved as one body. The undoped stacks' and crystalline oxides' values were calculated beforehand in the DFT code, with the same PAW files. A threshold shift is the vacuum step of a blank, which is the same stack with a layer of HfO₂, less this stack's.", "check_against_measurements": "This method missed its check: for six elements, differences between mean shifts were 0.32 V off, where 0.25 was allowed and predicting no change gives 0.44. That supports a large change's direction, and not its size. The other quantities are unchecked. No measured shift was compared for Pb.", "limits": "There is no silicon channel, gate metal or fixed charge, and the layer was put at the interface by hand. The potentials have no explicit long-range electrostatics. PET-MAD's energies favour large dipoles more than r²SCAN's do, so it probably exaggerates differences between layers. The slab's free faces can set its gap. The melt's height is fixed by an assumed volume for each oxide, which the added thickness mostly repeats.", "note": "This is one small glass. Its step scatters from glass to glass by 0.6 to 1.2 V, depending on the layer, so only the mean of many is a prediction. A state's shares are as the DFT code divides it among the atoms, and another division would give other shares.", "zero_of_the_shifts": "The blank only adds HfO₂ to HfO₂, which should shift nothing, yet its vacuum step lies 0.26 ± 0.05 V from that of the stack with no layer, for an unknown cause. So the zero of these shifts is unsure by about that much, and those from the blank were mostly more negative than the measured ones.", "threshold_shift_of_all_cells_V": {"mean": -0.876, "standard_error": 0.071, "cells": 128, "mean_from_the_stack_with_no_layer": -0.611}, "r2SCAN": {"vacuum_step_hafnia_less_silica_eV": 0.055, "slab_gap_eV": 2.735, "highest_filled_state_shares": {"O": 0.95, "Si": 0.0, "Hf": 0.05, "Pb": 0.0}, "lowest_empty_state_shares": {"O": 0.35, "Si": 0.02, "Hf": 0.01, "Pb": 0.62}, "threshold_shift_V": -1.157, "largest_force_left_eV_per_angstrom": 0.09, "dopants": {"Pb": {"effective_coordination_number": 3.35, "oxygen_bond_angstrom": 2.319, "share_of_its_oxygens_on_Si": 0.62, "share_of_its_oxygens_on_Hf": 0.57}}, "Si_O_Si_bridges": 39, "oxygens_on_one_Si": 18, "O_O_bonds": 0}, "structure_from_the_learned_potentials": {"cell_angstrom": [10.5, 10.5, 30.0], "elements": "O Si O Si O O Si Si O Si O Si O O O O Si O O O O Si Si O O O Si O O O O O Si O O O O Si O O O O Si O O Si Si Si O O O Si O O Si O O O O O O Si Si O O O O O Si Si Si Si O O O O O Hf O Hf O Hf O O O O Hf O O O Hf O O O Hf Hf O O O O O Hf O O O Hf O O O O O Hf Hf Hf Hf Hf Hf O O Hf O O O O Hf Hf O Hf O O Hf O Hf O O O O Hf Hf Hf O O O O Pb Pb Pb O Pb O Pb O O Pb O O O O Pb Pb", "tags": "1100011110000011101010000110011010101000100101000000110010011111111111001212111211112212122112111112212212221221121221222122121222221111221212111111111111111111", "positions_angstrom": [[8.476, 0.352, 18.34], [6.298, 5.049, 12.066], [5.775, 4.204, 5.719], [0.482, 7.724, 6.362], [7.397, 4.171, 7.729], [2.932, 3.74, 10.112], [5.915, 0.954, 10.286], [2.375, 0.807, 11.983], [6.958, 2.042, 19.403], [7.151, 4.893, 6.282], [1.87, 5.605, 8.597], [2.647, 4.184, 8.608], [4.549, 8.046, 6.62], [10.038, 4.964, 7.594], [7.783, 4.937, 11.367], [5.77, 0.94, 11.898], [5.745, 7.222, 10.028], [0.224, 9.252, 5.818], [7.307, 7.784, 10.045], [6.677, 8.81, 7.733], [6.648, 2.313, 9.745], [1.114, 0.074, 6.27], [10.056, 5.0, 5.962], [2.691, 8.866, 8.523], [0.391, 0.531, 7.639], [2.823, 4.766, 12.548], [3.56, 3.731, 11.604], [0.072, 7.45, 7.938], [1.223, 1.496, 5.489], [10.058, 5.845, 10.058], [8.805, 1.414, 12.398], [8.544, 4.627, 5.458], [3.622, 9.601, 9.705], [0.797, 4.043, 5.482], [0.89, 1.408, 11.912], [3.434, 2.932, 5.773], [7.042, 10.27, 10.068], [5.918, 7.465, 7.251], [4.088, 4.281, 7.872], [10.306, 6.548, 5.48], [2.653, 0.127, 13.395], [8.363, 1.619, 7.824], [0.286, 5.98, 8.618], [9.929, 3.455, 11.091], [2.669, 10.062, 6.324], [5.664, 2.75, 18.771], [9.507, 0.617, 8.446], [7.537, 9.067, 9.079], [5.611, 6.534, 8.543], [2.092, 7.518, 6.31], [8.942, 9.605, 8.551], [4.738, 3.371, 6.676], [6.455, 5.27, 13.652], [9.802, 1.123, 9.931], [7.131, 2.637, 8.213], [1.788, 3.089, 7.736], [10.105, 5.665, 12.629], [5.706, 2.26, 7.446], [6.842, 6.506, 6.314], [5.733, 4.318, 18.383], [4.598, 0.412, 9.449], [9.934, 1.86, 11.353], [2.349, 3.572, 16.652], [5.569, 6.325, 11.328], [5.208, 3.867, 11.711], [2.594, 10.175, 10.818], [3.357, 2.137, 12.016], [4.644, 8.42, 10.209], [9.558, 10.088, 17.426], [9.424, 4.973, 11.344], [1.808, 2.898, 6.098], [3.081, 8.616, 6.958], [9.372, 7.639, 19.69], [2.003, 8.931, 24.538], [1.839, 2.258, 20.234], [5.504, 8.929, 24.534], [5.993, 9.976, 18.031], [0.441, 6.648, 20.422], [8.957, 10.471, 20.872], [3.754, 2.532, 24.1], [1.916, 10.37, 20.936], [3.525, 1.046, 20.428], [9.736, 0.554, 16.167], [0.102, 5.508, 18.689], [3.757, 4.001, 22.709], [7.256, 4.0, 22.718], [7.106, 10.438, 19.867], [2.013, 6.488, 24.483], [1.785, 7.83, 19.614], [0.253, 4.004, 22.722], [7.253, 2.527, 24.105], [1.474, 7.435, 13.986], [5.341, 0.143, 20.82], [9.003, 6.487, 24.49], [4.112, 5.037, 19.724], [2.138, 8.915, 18.005], [3.225, 0.16, 18.639], [5.104, 0.13, 15.033], [2.035, 5.1, 20.582], [2.007, 3.68, 24.53], [7.258, 1.275, 22.518], [4.416, 0.271, 16.936], [3.762, 6.529, 22.524], [0.246, 1.278, 22.524], [2.902, 4.157, 18.106], [5.506, 5.118, 23.006], [0.251, 9.25, 22.724], [7.257, 6.528, 22.527], [5.714, 5.434, 20.837], [3.752, 9.249, 22.717], [9.002, 3.679, 24.538], [7.477, 6.527, 20.424], [1.044, 3.739, 19.159], [3.755, 7.78, 24.111], [5.842, 7.947, 17.951], [0.254, 7.783, 24.118], [9.004, 5.12, 23.014], [2.377, 10.113, 16.114], [5.505, 1.236, 24.47], [7.254, 7.78, 24.114], [3.753, 1.274, 22.518], [9.961, 2.499, 19.43], [7.256, 9.247, 22.72], [5.505, 6.485, 24.484], [9.294, 6.849, 17.781], [0.252, 2.532, 24.108], [0.897, 3.058, 17.186], [5.505, 10.363, 23.001], [0.256, 6.53, 22.532], [9.002, 8.931, 24.542], [2.002, 10.367, 23.007], [5.501, 3.677, 24.531], [0.866, 6.306, 15.411], [1.038, 7.517, 16.916], [7.467, 6.351, 18.352], [9.418, 6.005, 15.845], [2.002, 1.24, 24.475], [9.002, 10.367, 23.008], [0.211, 0.814, 20.315], [2.007, 5.12, 23.008], [4.462, 2.84, 19.9], [9.0, 1.236, 24.481], [5.308, 2.008, 17.39], [9.066, 5.413, 20.937], [1.631, 6.559, 11.938], [4.85, 2.088, 14.089], [1.1, 1.176, 15.061], [0.402, 10.102, 18.436], [3.499, 8.846, 14.504], [6.265, 7.132, 16.115], [7.783, 6.952, 14.439], [4.489, 6.556, 18.55], [8.964, 8.644, 17.017], [8.591, 2.485, 17.65], [3.157, 2.376, 15.923], [4.038, 8.623, 17.144], [2.195, 4.858, 15.667], [6.73, 8.36, 19.863], [5.111, 5.207, 16.344], [7.488, 10.28, 12.662]]}, "structure_after_r2SCAN": {"cell_angstrom": [10.5, 10.5, 30.0], "elements": "O Si O Si O O Si Si O Si O Si O O O O Si O O O O Si Si O O O Si O O O O O Si O O O O Si O O O O Si O O Si Si Si O O O Si O O Si O O O O O O Si Si O O O O O Si Si Si Si O O O O O Hf O Hf O Hf O O O O Hf O O O Hf O O O Hf Hf O O O O O Hf O O O Hf O O O O O Hf Hf Hf Hf Hf Hf O O Hf O O O O Hf Hf O Hf O O Hf O Hf O O O O Hf Hf Hf O O O O Pb Pb Pb O Pb O Pb O O Pb O O O O Pb Pb", "tags": "1100011110000011101010000110011010101000100101000000110010011111111111001212111211112212122112111112212212221221121221222122121222221111221212111111111111111111", "positions_angstrom": [[8.461, -0.2, 18.427], [6.335, 4.916, 12.023], [5.775, 4.204, 5.719], [0.482, 7.724, 6.362], [7.397, 4.171, 7.729], [2.925, 3.778, 10.111], [5.904, 0.923, 10.281], [2.39, 0.712, 12.01], [6.905, 1.454, 19.493], [7.151, 4.893, 6.282], [1.87, 5.605, 8.597], [2.647, 4.184, 8.608], [4.549, 8.046, 6.62], [10.038, 4.964, 7.594], [7.807, 4.771, 11.281], [5.74, 0.844, 11.878], [5.771, 7.183, 10.043], [0.224, 9.252, 5.818], [7.321, 7.777, 10.036], [6.677, 8.81, 7.733], [6.636, 2.288, 9.734], [1.114, 0.074, 6.27], [10.056, 5.0, 5.962], [2.691, 8.866, 8.523], [0.391, 0.531, 7.639], [2.799, 4.663, 12.588], [3.547, 3.664, 11.606], [0.072, 7.45, 7.938], [1.223, 1.496, 5.489], [10.062, 5.76, 10.05], [8.752, 1.353, 12.354], [8.544, 4.627, 5.458], [3.63, 9.552, 9.726], [0.797, 4.043, 5.482], [0.844, 1.166, 12.023], [3.434, 2.932, 5.773], [7.048, 10.267, 10.045], [5.918, 7.465, 7.251], [4.088, 4.281, 7.872], [10.306, 6.548, 5.48], [2.88, 0.088, 13.409], [8.363, 1.619, 7.824], [0.286, 5.98, 8.618], [10.053, 3.368, 11.168], [2.669, 10.062, 6.324], [5.623, 2.184, 18.856], [9.507, 0.617, 8.446], [7.537, 9.067, 9.079], [5.611, 6.534, 8.543], [2.092, 7.518, 6.31], [8.942, 9.605, 8.551], [4.738, 3.371, 6.676], [6.541, 5.093, 13.597], [9.852, 1.114, 9.922], [7.131, 2.637, 8.213], [1.788, 3.089, 7.736], [10.071, 5.587, 12.632], [5.706, 2.26, 7.446], [6.842, 6.506, 6.314], [5.735, 3.741, 18.469], [4.594, 0.362, 9.435], [9.96, 1.766, 11.393], [2.287, 3.128, 16.689], [5.643, 6.243, 11.312], [5.188, 3.793, 11.674], [2.599, 10.071, 10.852], [3.285, 2.071, 11.9], [4.653, 8.368, 10.225], [9.515, 9.523, 17.489], [9.444, 4.866, 11.338], [1.808, 2.898, 6.098], [3.081, 8.616, 6.958], [9.372, 7.038, 19.735], [1.978, 8.252, 24.561], [1.805, 1.654, 20.267], [5.478, 8.25, 24.557], [6.015, 9.415, 18.091], [0.436, 6.062, 20.46], [8.962, 9.826, 20.911], [3.729, 1.853, 24.123], [1.893, 9.753, 20.95], [3.496, 0.45, 20.465], [9.678, -0.018, 16.221], [0.091, 4.932, 18.727], [3.731, 3.322, 22.732], [7.23, 3.321, 22.741], [7.1, 9.855, 19.968], [1.987, 5.809, 24.506], [1.811, 7.214, 19.631], [0.228, 3.325, 22.745], [7.228, 1.848, 24.128], [1.481, 7.157, 14.073], [5.296, -0.498, 20.843], [8.978, 5.808, 24.513], [4.073, 4.479, 19.782], [2.133, 8.338, 18.048], [3.196, -0.4, 18.659], [5.132, -0.296, 15.104], [1.998, 4.483, 20.636], [1.982, 3.001, 24.553], [7.232, 0.596, 22.542], [4.455, -0.307, 17.016], [3.736, 5.851, 22.547], [0.221, 0.599, 22.547], [2.867, 3.631, 18.152], [5.481, 4.44, 23.029], [0.226, 8.571, 22.747], [7.231, 5.849, 22.55], [5.686, 4.82, 20.87], [3.727, 8.57, 22.74], [8.976, 3.0, 24.561], [7.46, 5.894, 20.463], [1.013, 3.148, 19.211], [3.73, 7.102, 24.134], [5.86, 7.394, 18.018], [0.228, 7.104, 24.141], [8.978, 4.441, 23.037], [2.404, 9.607, 16.11], [5.48, 0.557, 24.493], [7.228, 7.101, 24.137], [3.727, 0.596, 22.541], [9.928, 1.919, 19.472], [7.23, 8.568, 22.743], [5.48, 5.806, 24.507], [9.284, 6.263, 17.817], [0.227, 1.853, 24.131], [0.856, 2.533, 17.209], [5.479, 9.684, 23.024], [0.23, 5.851, 22.555], [8.976, 8.252, 24.565], [1.977, 9.688, 23.03], [5.476, 2.999, 24.554], [0.826, 5.888, 15.375], [0.986, 6.999, 16.95], [7.461, 5.752, 18.382], [9.394, 5.56, 15.82], [1.976, 0.561, 24.498], [8.977, 9.688, 23.031], [0.193, 0.22, 20.36], [1.981, 4.441, 23.031], [4.404, 2.274, 19.961], [8.974, 0.558, 24.504], [5.259, 1.452, 17.472], [9.043, 4.783, 20.949], [1.621, 6.458, 11.985], [4.658, 1.664, 14.183], [1.042, 0.693, 15.193], [0.388, 9.52, 18.45], [3.533, 8.528, 14.448], [6.297, 6.648, 16.184], [7.792, 6.714, 14.522], [4.501, 5.951, 18.536], [8.898, 8.084, 17.11], [8.513, 1.928, 17.741], [3.086, 1.947, 15.939], [4.035, 8.061, 17.183], [2.113, 4.424, 15.724], [6.739, 7.761, 19.914], [5.133, 4.714, 16.473], [7.465, 10.194, 12.663]]}, "run_times": ["melt and quench of 2 cells with the learned potential PET-MAD, 64 runs (160 atoms): 1,930 to 5,071 s each on 4 vCPUs (AMD EPYC, Intel Xeon).", "r²SCAN relaxation, 128 runs (160 atoms): 90 to 915 s each on 16 vCPUs (AMD EPYC, Intel Xeon).", "HSE06 single point, 4 runs (160 atoms): 415 to 471 s each on 16 vCPUs (AMD EPYC)."]}